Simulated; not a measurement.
{"material": "amorphous SiO₂/largely crystalline HfO₂ with an oxide layer of 75% Gd and 25% V", "family": "dipole layers between amorphous silica and largely crystalline hafnia", "design": {"dopant": "V", "codopant": "Gd", "share": 75}, "added_cations_1e14_per_cm2": {"Gd": 5.44, "V": 1.81}, "method": "Learned potentials made this structure. NEP89 quenched the two films, and PET-MAD relaxed them, and then, with every mass set to 25 u, melted the middle of the stack at 5000 K, held it at 3200 K for 4.5 ps, cooled it to 1400 K in 9 ps and then to 100 K, and relaxed it. r²SCAN in VASP at 420 eV (PAW, Γ point, dipole correction) then relaxed it for up to 12 steps, towards 0.12 eV/Å. Atoms tagged 0 stayed where the potentials put them, and those tagged 2 moved as one body. A threshold shift is the vacuum step of a blank, which is the same stack with a layer of HfO₂, less this stack's. The learned potential is poor for open 4f shells, so it melted Y in place of Gd, and only the DFT relaxation tells the two apart. There Gd is trivalent, with its 4f electrons held in the core, so their levels are left out of the gap. Our DFT code has no PAW file of Eu, Gd or Yb with 4f in the core, so VASP calculated these cells. The undoped ones are our DFT code's.", "check_against_measurements": "This method missed its check: for six elements, differences between mean shifts were 0.32 V off, where 0.25 was allowed and predicting no change gives 0.44. That supports a large change's direction, and not its size. The other quantities are unchecked. Measured with Gd alone, in other stacks: about −0.35 V from a cap of unknown dose, though +0.11 V without the gate's silicon overlayer (Caraveo-Frescas et al., Applied Physics Letters, 2012). No measured shift was compared for V.", "limits": "There is no silicon channel, gate metal or fixed charge, and the layer was put at the interface by hand. The potentials have no explicit long-range electrostatics. PET-MAD's energies favour large dipoles more than r²SCAN's do, so it probably exaggerates differences between layers. The slab's free faces can set its gap. The melt's height is fixed by an assumed volume for each oxide, which the added thickness mostly repeats.", "note": "This is one small glass. Its step scatters from glass to glass by 0.6 to 1.2 V, depending on the layer, so only the mean of many is a prediction. A state's shares are of its weight inside VASP's PAW spheres, and another division would give other shares.", "zero_of_the_shifts": "The blank only adds HfO₂ to HfO₂, which should shift nothing, yet its vacuum step lies 0.26 ± 0.05 V from that of the stack with no layer, for an unknown cause. So the zero of these shifts is unsure by about that much, and those from the blank were mostly more negative than the measured ones.", "threshold_shift_of_all_cells_V": {"mean": -0.349, "standard_error": 0.066, "cells": 128, "mean_from_the_stack_with_no_layer": -0.084}, "r2SCAN": {"vacuum_step_hafnia_less_silica_eV": -0.56, "slab_gap_eV": 2.384, "highest_filled_state_shares": {"O": 0.94, "Si": 0.01, "Hf": 0.03, "Gd": 0.02, "V": 0.0}, "lowest_empty_state_shares": {"O": 0.15, "Si": 0.0, "Hf": 0.03, "Gd": 0.02, "V": 0.8}, "threshold_shift_V": -1.08, "largest_force_left_eV_per_angstrom": 0.203, "dopants": {"Gd": {"effective_coordination_number": 4.76, "oxygen_bond_angstrom": 2.271, "share_of_its_oxygens_on_Si": 0.39, "share_of_its_oxygens_on_Hf": 0.57}, "V": {"effective_coordination_number": 3.82, "oxygen_bond_angstrom": 1.727, "share_of_its_oxygens_on_Si": 0.12, "share_of_its_oxygens_on_Hf": 0.5}}, "Si_O_Si_bridges": 41, "oxygens_on_one_Si": 14, "O_O_bonds": 0}, "HSE06_on_that_structure": {"slab_gap_eV": 3.622}, "structure_from_the_learned_potentials": {"cell_angstrom": [10.5, 10.5, 29.0], "elements": "O O Si O Si O Si O O O O Si O Si O O Si O O O O O O Si O O O O Si O O O Si Si Si O O Si O O Si O Si O O Si Si O O Si O Si Si O Si Si O O O O O O O O O O O Si O O Si Si O O Hf Hf O O O Hf Hf O O O O Hf Hf O Hf O Hf Hf O O O O O O O Hf Hf O O O O O O O O O Hf Hf O O O Hf Hf O O Hf O Hf O O O O Hf O Hf Hf O Hf Hf O O O O O Hf O Hf O O O O O Gd O O Gd Gd O O O V O Gd O O Gd O O Gd O O V", "tags": "0000110011101101010100000011000010000101101100111010111101000110010010101112212211121221222121112122111121111221121212222122211122211222121212211111111111111111111111", "positions_angstrom": [[2.664, 7.051, 7.28], [5.564, 3.476, 7.752], [6.219, 0.589, 6.782], [2.446, 10.055, 8.692], [5.776, 3.501, 11.075], [5.44, 8.06, 11.442], [6.163, 3.412, 6.251], [1.375, 8.033, 5.247], [9.557, 1.62, 17.675], [5.823, 5.17, 11.25], [10.182, 4.209, 12.012], [8.824, 4.387, 7.069], [5.596, 2.752, 12.483], [5.74, 9.72, 11.521], [7.292, 1.156, 7.894], [1.282, 5.366, 10.295], [5.41, 6.345, 5.758], [4.275, 6.863, 9.705], [6.736, 7.254, 5.448], [0.349, 10.028, 10.125], [0.376, 8.959, 7.499], [8.032, 5.595, 7.749], [9.531, 3.603, 8.309], [0.558, 3.048, 8.331], [3.46, 4.846, 8.33], [6.916, 9.828, 6.047], [6.888, 2.665, 10.18], [3.255, 9.105, 15.578], [0.179, 8.973, 5.9], [4.008, 6.889, 5.064], [3.392, 2.081, 8.352], [5.607, 4.732, 5.434], [1.0, 3.949, 11.144], [7.649, 8.38, 6.239], [3.836, 6.4, 8.207], [9.908, 4.815, 5.929], [5.872, 1.86, 5.785], [8.846, 1.724, 16.165], [5.21, 6.528, 7.356], [1.563, 7.864, 9.64], [9.885, 0.255, 11.25], [7.77, 8.082, 7.85], [5.665, 6.668, 10.597], [9.652, 6.86, 9.442], [9.162, 8.438, 5.602], [3.307, 0.58, 7.729], [8.188, 6.833, 8.761], [10.491, 1.407, 12.205], [4.258, 10.329, 11.62], [0.934, 4.253, 5.823], [1.642, 7.028, 16.655], [4.21, 3.451, 8.615], [7.324, 1.181, 9.597], [6.551, 9.854, 12.925], [1.074, 9.265, 8.919], [6.745, 8.836, 14.228], [0.987, 2.714, 5.202], [4.421, 3.324, 10.209], [1.383, 4.032, 7.352], [1.86, 5.415, 5.19], [4.829, 0.07, 7.478], [1.016, 2.897, 9.857], [8.766, 0.858, 10.233], [2.594, 0.757, 6.274], [7.766, 3.491, 6.27], [7.093, 6.838, 9.913], [0.278, 0.039, 5.394], [2.464, 6.873, 5.66], [6.43, 10.434, 10.227], [0.528, 1.597, 7.583], [0.513, 6.765, 10.327], [1.073, 1.298, 6.053], [4.664, 5.435, 18.078], [5.626, 7.581, 14.062], [3.771, 5.153, 19.894], [2.341, 8.808, 23.516], [0.871, 8.811, 22.122], [4.987, 8.604, 18.208], [8.842, 8.819, 21.915], [2.343, 1.806, 23.515], [8.663, 9.002, 19.769], [1.748, 1.42, 19.446], [7.39, 10.38, 19.112], [1.196, 0.059, 23.936], [1.584, 1.887, 14.371], [2.342, 5.304, 23.513], [10.259, 3.557, 22.4], [2.069, 10.254, 12.855], [7.596, 5.309, 23.5], [3.64, 7.056, 23.885], [5.005, 7.058, 22.41], [3.585, 1.903, 19.608], [3.639, 0.057, 23.891], [4.78, 3.461, 20.331], [9.923, 0.089, 20.229], [6.548, 6.678, 16.47], [8.842, 1.808, 21.918], [9.414, 0.502, 15.271], [0.874, 5.306, 22.117], [5.003, 0.058, 22.412], [2.807, 1.964, 16.083], [9.899, 8.953, 18.158], [10.019, 3.566, 20.328], [10.139, 7.22, 20.287], [3.588, 8.812, 21.93], [4.188, 1.556, 17.688], [7.716, 7.14, 19.334], [1.572, 0.57, 16.684], [1.913, 9.177, 18.956], [6.118, 8.809, 22.116], [5.006, 3.557, 22.409], [0.378, 0.279, 13.905], [2.676, 3.94, 18.781], [6.12, 1.806, 22.123], [4.333, 1.845, 14.77], [10.261, 7.058, 22.398], [0.608, 0.263, 18.364], [8.893, 7.061, 23.868], [6.45, 0.056, 23.934], [7.595, 8.809, 23.501], [8.846, 5.31, 21.915], [6.008, 6.909, 18.388], [1.195, 3.558, 23.936], [8.891, 0.061, 23.878], [3.592, 1.805, 21.929], [8.12, 8.017, 14.109], [9.953, 7.609, 13.573], [0.682, 8.774, 14.683], [7.597, 1.807, 23.506], [10.257, 0.061, 22.403], [3.64, 3.554, 23.885], [3.651, 8.731, 19.751], [9.126, 5.238, 19.693], [6.12, 5.309, 22.115], [6.45, 3.562, 23.931], [1.198, 7.055, 23.931], [4.873, 7.006, 20.269], [8.89, 3.56, 23.871], [0.697, 7.4, 18.523], [3.592, 5.304, 21.929], [2.68, 5.334, 17.192], [0.874, 1.809, 22.12], [6.452, 7.06, 23.929], [8.967, 3.028, 15.168], [4.447, 0.063, 20.15], [10.443, 5.968, 14.393], [3.269, 1.684, 12.732], [2.729, 7.421, 13.574], [0.419, 7.362, 11.807], [6.379, 2.676, 14.564], [0.274, 3.888, 14.062], [5.915, 4.768, 14.637], [2.162, 3.506, 12.185], [7.206, 1.67, 16.434], [5.489, 6.289, 15.196], [6.445, 9.608, 15.58], [2.756, 8.635, 11.789], [2.147, 3.868, 16.024], [3.846, 6.259, 15.719], [8.489, 2.084, 19.648], [9.653, 9.655, 12.455], [2.509, 6.663, 19.196], [5.936, 0.072, 17.397], [10.439, 5.601, 18.216], [7.711, 4.057, 19.122], [2.28, 7.936, 15.137]]}, "structure_after_r2SCAN": {"cell_angstrom": [10.5, 10.5, 29.0], "elements": "O O Si O Si O Si O O O O Si O Si O O Si O O O O O O Si O O O O Si O O O Si Si Si O O Si O O Si O Si O O Si Si O O Si O Si Si O Si Si O O O O O O O O O O O Si O O Si Si O O Hf Hf O O O Hf Hf O O O O Hf Hf O Hf O Hf Hf O O O O O O O Hf Hf O O O O O O O O O Hf Hf O O O Hf Hf O O Hf O Hf O O O O Hf O Hf Hf O Hf Hf O O O O O Hf O Hf O O O O O Gd O O Gd Gd O O O V O Gd O O Gd O O Gd O O V", "tags": "0000110011101101010100000011000010000101101100111010111101000110010010101112212211121221222121112122111121111221121212222122211122211222121212211111111111111111111111", "positions_angstrom": [[2.664, 7.051, 7.28], [5.564, 3.476, 7.752], [6.219, 0.589, 6.782], [2.446, 10.055, 8.692], [5.766, 3.573, 11.052], [5.448, 8.173, 11.357], [6.163, 3.412, 6.251], [1.375, 8.033, 5.247], [9.346, 1.904, 17.534], [5.769, 5.235, 11.235], [10.083, 4.335, 11.841], [8.824, 4.387, 7.069], [5.565, 2.821, 12.449], [5.7, 9.829, 11.466], [7.292, 1.156, 7.894], [1.289, 5.436, 10.219], [5.41, 6.345, 5.758], [4.262, 6.902, 9.686], [6.736, 7.254, 5.448], [0.342, 10.111, 10.113], [0.376, 8.959, 7.499], [8.032, 5.595, 7.749], [9.531, 3.603, 8.309], [0.558, 3.048, 8.331], [3.46, 4.846, 8.33], [6.916, 9.828, 6.047], [6.885, 2.75, 10.147], [3.14, 9.337, 15.509], [0.179, 8.973, 5.9], [4.008, 6.889, 5.064], [3.392, 2.081, 8.352], [5.607, 4.732, 5.434], [0.956, 4.048, 11.075], [7.649, 8.38, 6.239], [3.836, 6.4, 8.207], [9.908, 4.815, 5.929], [5.872, 1.86, 5.785], [8.631, 1.939, 16.045], [5.21, 6.528, 7.356], [1.523, 7.917, 9.642], [9.847, 0.345, 11.228], [7.77, 8.082, 7.85], [5.647, 6.741, 10.585], [9.648, 6.881, 9.375], [9.162, 8.438, 5.602], [3.307, 0.58, 7.729], [8.17, 6.832, 8.757], [10.392, 1.52, 12.192], [4.217, 10.431, 11.583], [0.934, 4.253, 5.823], [1.384, 7.278, 16.549], [4.21, 3.451, 8.615], [7.306, 1.257, 9.575], [6.537, 10.006, 12.841], [1.047, 9.31, 8.917], [6.677, 9.021, 14.166], [0.987, 2.714, 5.202], [4.403, 3.337, 10.21], [1.383, 4.032, 7.352], [1.86, 5.415, 5.19], [4.829, 0.07, 7.478], [1.036, 2.932, 9.847], [8.745, 0.915, 10.189], [2.594, 0.757, 6.274], [7.766, 3.491, 6.27], [7.096, 6.844, 9.924], [0.278, 0.039, 5.394], [2.464, 6.873, 5.66], [6.378, 10.54, 10.172], [0.528, 1.597, 7.583], [0.47, 6.804, 10.3], [1.073, 1.298, 6.053], [4.28, 5.74, 17.945], [5.484, 7.836, 13.964], [3.355, 5.478, 19.747], [1.934, 9.146, 23.336], [0.464, 9.149, 21.943], [4.644, 8.865, 18.076], [8.435, 9.157, 21.736], [1.936, 2.144, 23.336], [8.348, 9.305, 19.597], [1.418, 1.719, 19.28], [7.054, 10.639, 18.931], [0.789, 0.398, 23.757], [1.472, 2.031, 14.264], [1.935, 5.642, 23.334], [9.852, 3.896, 22.221], [1.971, 10.418, 12.79], [7.189, 5.648, 23.32], [3.233, 7.395, 23.706], [4.598, 7.397, 22.23], [3.233, 2.224, 19.495], [3.232, 0.395, 23.711], [4.392, 3.802, 20.174], [9.581, 0.396, 20.059], [6.234, 6.92, 16.403], [8.435, 2.147, 21.738], [9.236, 0.756, 15.124], [0.467, 5.645, 21.938], [4.596, 0.396, 22.233], [2.589, 2.178, 15.993], [9.579, 9.255, 17.992], [9.611, 3.926, 20.154], [9.782, 7.549, 20.115], [3.181, 9.15, 21.75], [3.883, 1.86, 17.606], [7.349, 7.461, 19.226], [1.313, 0.783, 16.538], [1.579, 9.457, 18.798], [5.71, 9.148, 21.937], [4.599, 3.896, 22.23], [0.302, 0.401, 13.903], [2.3, 4.231, 18.636], [5.713, 2.145, 21.944], [4.193, 2.014, 14.767], [9.854, 7.397, 22.219], [0.312, 0.53, 18.223], [8.486, 7.4, 23.688], [6.042, 0.394, 23.755], [7.188, 9.148, 23.322], [8.438, 5.649, 21.735], [5.644, 7.183, 18.305], [0.788, 3.897, 23.757], [8.484, 0.399, 23.699], [3.185, 2.143, 21.75], [8.016, 8.143, 14.076], [9.842, 7.74, 13.512], [0.568, 8.916, 14.608], [7.19, 2.146, 23.326], [9.85, 0.399, 22.223], [3.233, 3.892, 23.706], [3.301, 9.047, 19.6], [8.718, 5.589, 19.516], [5.713, 5.648, 21.936], [6.043, 3.9, 23.751], [0.791, 7.394, 23.752], [4.492, 7.311, 20.118], [8.483, 3.898, 23.692], [0.35, 7.685, 18.351], [3.184, 5.643, 21.75], [2.36, 5.559, 17.042], [0.466, 2.148, 21.941], [6.044, 7.398, 23.75], [8.687, 3.253, 15.049], [4.082, 0.373, 20.002], [10.33, 6.096, 14.307], [3.209, 1.822, 12.69], [2.614, 7.59, 13.463], [0.284, 7.401, 11.76], [6.259, 2.968, 14.533], [0.101, 3.997, 13.936], [5.649, 5.034, 14.518], [2.08, 3.667, 12.163], [7.015, 1.881, 16.394], [5.218, 6.554, 15.087], [6.352, 9.802, 15.5], [2.672, 8.797, 11.692], [1.943, 4.073, 15.866], [3.534, 6.541, 15.578], [8.107, 2.413, 19.442], [9.607, 9.738, 12.415], [2.107, 6.948, 19.086], [5.593, 0.326, 17.231], [9.998, 5.949, 18.028], [7.306, 4.428, 18.912], [2.206, 8.097, 15.057]]}, "run_times": ["melt and quench of 2 cells with the learned potential PET-MAD, 64 runs (166 atoms): 2,123 to 7,068 s each on 4 vCPUs (AMD EPYC, Intel Xeon).", "r²SCAN relaxation in VASP, 128 runs (166 atoms): 1,186 to 7,533 s each on 16 vCPUs (AMD EPYC, Intel Xeon).", "HSE06 single point in VASP, 4 runs (166 atoms): 1,596 to 2,105 s each on 16 vCPUs (AMD EPYC)."]}